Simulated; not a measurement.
{"material": "amorphous Si₆₅N₂₄H₁₁ at 2.355 g/cm³", "family": "covalent amorphous films", "design": {"base": "Si", "second": "N", "second_percent": 24, "third": "H", "third_percent": 11, "fourth": null, "fourth_percent": 0, "packing": 94}, "nominal_atomic_percent": {"H": 11.0, "N": 24.0, "Si": 65.0}, "method": "One cell of this glass, which learned potentials quenched from the melt and DFT then relaxed. One cell's values scatter about the glass's. Springs hindered gas molecules from forming while it was hot, and where there is Si they also hinder any O from bonding to C or H. The density is an input. So fast a quench leaves far more dangling bonds than a real film has, and the composition may really crystallise or unmix. VASP then calculated the cells in r²SCAN+rVV10 at one k-point, without spin. A cell counts as relaxed if no force is over 0.15 eV/Å. A learned potential proposes how the ions follow a strain or a field, and directions in which it slides are pinned. That can leave one cell's modulus a fifth too high. The moduli are Voigt's averages, an upper bound. Neighbours are counted within 0.4 Å of the sum of their covalent radii but not across four-membered rings, and their means are over the atoms other than hydrogen. The mean bond length averages each kind of bond's median, and leaves out bonds to hydrogen. The formation energy is from the elements' crystals and molecules, whose runs had their own cutoff and k-meshes, with no correction. The electrons' responses are plain r²SCAN's. The spectrum is of independent electrons on a finer mesh, with the empty bands raised by HSE06's shift. The index is at 633 nm, from ε∞ in a finite field, with that spectrum's dispersion. A defect's absorption can pull a cell's index below √ε∞.", "check_against_measurements": {"summary": "Against measurements on deposited films, at their measured densities, this method's mean error, and its root-mean-square error in a change, were: Young's modulus 15% high and 31% (9 cases, and 4 with no value); index 31% high and 76% (10 cases, and 7 with no value); dielectric constant κ 4% low and 23% (13 cases, and 1 with no value). Over amorphous materials of all sorts, they were 1% high and 2% for 50 bond lengths, and 1% high and 13% for 53 coordination numbers. The index did no better than predicting no change. No formation energy or thermal conductivity was compared.", "properties": {"Young's modulus": {"bar": "missed, with an error in a change of 31%, against a bar of 22% and 143% for predicting no change", "least_change_taken_as_resolved": "37%"}, "dielectric constant κ": {"bar": "missed, with an error in a change of 23%, against a bar of 15% and 40% for predicting no change", "least_change_taken_as_resolved": "27%"}, "mean bond length": {"bar": "missed, with an error in a change of 2.7% among films, against a bar of 2% and 22% for predicting no change", "least_change_taken_as_resolved": "4%"}, "mean coordination number": {"bar": "missed, with an error in a change of 13% (15% among films), against a bar of 10% and 69% for predicting no change", "least_change_taken_as_resolved": "17%"}}, "failed": {"refractive index": "an error in a change of 76%, against a bar of 3.5% and 18% for predicting no change"}}, "atoms_in_the_cell": {"H": 12, "N": 26, "Si": 70}, "density_g_per_cm3": 2.355, "youngs_modulus_gpa": 123.719, "mean_coordination": 3.74, "mean_bond_length_angstrom": 2.091, "formation_energy_ev_per_atom": -0.241, "pressure_gpa": -1.713, "bulk_modulus_gpa": 76.923, "shear_modulus_gpa": 50.213, "failures": [], "structure_from_the_learned_potential": {"cubic_cell_side_angstrom": 11.82, "positions_angstrom": {"H": [[11.39, 11.741, 4.345], [11.304, 4.209, 8.687], [4.917, 3.054, 5.691], [0.282, 1.524, 6.251], [3.331, 6.807, 5.199], [3.177, 0.599, 1.711], [10.615, 3.283, 6.942], [8.99, 8.704, 6.996], [11.107, 9.064, 2.687], [1.64, 9.147, 2.82], [3.948, 9.455, 3.854], [3.903, 5.964, 2.766]], "N": [[3.586, 8.173, 1.37], [3.455, 10.528, 11.757], [1.143, 0.038, 10.962], [9.475, 11.077, 2.214], [10.46, 10.526, 11.288], [7.319, 5.58, 2.991], [1.088, 4.587, 10.665], [9.721, 9.785, 4.742], [4.757, 1.98, 3.346], [5.774, 8.696, 11.573], [2.203, 0.156, 7.43], [7.279, 0.928, 2.451], [11.449, 11.519, 8.682], [8.635, 8.266, 2.399], [4.836, 0.481, 6.012], [6.36, 3.412, 1.433], [2.118, 2.97, 7.444], [2.501, 1.734, 5.021], [7.598, 10.891, 0.227], [5.425, 10.426, 1.942], [5.559, 6.089, 0.777], [5.814, 7.807, 2.954], [0.983, 9.106, 0.253], [1.794, 9.845, 9.444], [5.438, 0.933, 0.346], [7.836, 7.769, 4.897]], "Si": [[10.645, 7.351, 9.792], [8.874, 5.705, 0.35], [3.325, 1.98, 2.244], [3.595, 5.248, 8.553], [6.858, 5.081, 1.388], [7.354, 9.363, 11.232], [6.454, 11.69, 1.304], [5.53, 7.003, 11.102], [5.597, 4.601, 5.534], [1.714, 1.568, 6.558], [9.128, 5.497, 9.883], [10.272, 0.101, 7.447], [8.979, 8.0, 0.67], [7.446, 7.285, 3.286], [0.097, 5.282, 9.477], [6.739, 9.18, 5.265], [9.726, 9.524, 2.936], [6.679, 3.397, 9.952], [0.132, 5.129, 5.306], [3.235, 2.872, 8.799], [11.117, 10.781, 5.449], [7.554, 4.154, 4.138], [5.217, 11.533, 9.141], [4.222, 1.693, 4.952], [3.373, 5.312, 5.056], [9.53, 2.35, 7.387], [1.986, 4.638, 6.895], [9.264, 11.361, 0.464], [2.217, 5.438, 11.714], [6.4, 1.052, 6.748], [2.259, 1.382, 10.549], [1.131, 3.066, 11.519], [1.861, 10.288, 11.112], [1.65, 4.765, 3.598], [3.4, 3.439, 0.422], [2.329, 8.326, 8.778], [1.098, 10.752, 8.124], [4.676, 6.947, 2.007], [10.079, 4.289, 3.988], [10.633, 5.062, 1.755], [11.047, 8.888, 11.635], [5.617, 5.954, 7.497], [7.973, 2.335, 5.652], [3.406, 9.095, 6.812], [1.513, 2.375, 3.646], [8.967, 3.046, 9.617], [6.432, 2.433, 2.86], [1.0, 9.328, 6.167], [10.845, 2.118, 3.323], [8.296, 10.952, 5.213], [1.814, 8.313, 1.608], [0.394, 7.173, 8.136], [5.364, 9.432, 3.406], [8.019, 11.267, 7.548], [3.378, 6.815, 10.228], [8.792, 0.519, 3.279], [3.853, 11.361, 7.214], [0.98, 6.093, 1.779], [6.804, 9.754, 8.852], [9.346, 8.224, 5.639], [5.616, 8.357, 7.156], [5.611, 2.67, 0.056], [11.521, 7.315, 5.926], [11.11, 2.847, 1.094], [9.902, 1.646, 11.306], [6.808, 5.741, 9.498], [5.443, 2.014, 8.601], [4.546, 9.478, 0.726], [4.184, 0.199, 11.137], [11.308, 11.813, 10.412]]}}, "structure_relaxed_by_dft": {"cubic_cell_side_angstrom": 11.82, "positions_angstrom": {"H": [[11.471, 11.726, 4.314], [11.369, 4.059, 8.719], [4.87, 3.098, 5.709], [0.242, 1.511, 6.282], [3.241, 6.874, 5.235], [3.193, 0.618, 1.687], [10.588, 3.302, 6.909], [9.058, 8.664, 7.011], [11.117, 9.105, 2.629], [1.644, 9.184, 2.833], [3.968, 9.507, 3.897], [3.926, 5.938, 2.79]], "N": [[3.588, 8.165, 1.409], [3.451, 10.506, 11.763], [1.153, 11.816, 10.921], [9.453, 11.132, 2.246], [10.469, 10.536, 11.32], [7.305, 5.593, 2.991], [1.118, 4.576, 10.654], [9.773, 9.768, 4.748], [4.73, 2.017, 3.37], [5.779, 8.709, 11.585], [2.178, 0.151, 7.445], [7.24, 0.954, 2.486], [11.426, 11.46, 8.664], [8.65, 8.279, 2.387], [4.813, 0.511, 6.025], [6.347, 3.425, 1.42], [2.09, 2.971, 7.497], [2.467, 1.752, 5.049], [7.599, 10.922, 0.239], [5.43, 10.43, 1.947], [5.598, 6.128, 0.787], [5.827, 7.83, 2.976], [0.973, 9.076, 0.265], [1.784, 9.796, 9.445], [5.418, 0.939, 0.353], [7.881, 7.757, 4.901]], "Si": [[10.673, 7.297, 9.789], [8.879, 5.695, 0.328], [3.321, 1.994, 2.237], [3.618, 5.23, 8.597], [6.873, 5.089, 1.375], [7.35, 9.395, 11.229], [6.45, 11.712, 1.322], [5.542, 7.017, 11.105], [5.497, 4.7, 5.45], [1.682, 1.582, 6.593], [9.121, 5.486, 9.86], [10.274, 0.072, 7.408], [8.954, 7.999, 0.652], [7.467, 7.297, 3.283], [0.11, 5.22, 9.445], [6.773, 9.15, 5.267], [9.739, 9.564, 2.91], [6.678, 3.395, 9.942], [0.051, 5.048, 5.298], [3.247, 2.862, 8.834], [11.193, 10.762, 5.416], [7.518, 4.181, 4.168], [5.204, 11.575, 9.151], [4.18, 1.709, 4.96], [3.239, 5.371, 5.144], [9.533, 2.314, 7.318], [1.923, 4.652, 6.991], [9.266, 11.401, 0.498], [2.222, 5.44, 11.723], [6.429, 1.109, 6.698], [2.249, 1.361, 10.558], [1.156, 3.045, 11.498], [1.857, 10.248, 11.111], [1.624, 4.757, 3.621], [3.406, 3.462, 0.432], [2.315, 8.27, 8.787], [1.099, 10.719, 8.131], [4.69, 6.939, 2.038], [10.026, 4.277, 3.895], [10.642, 5.057, 1.706], [11.041, 8.888, 11.646], [5.595, 5.943, 7.504], [8.028, 2.261, 5.454], [3.416, 9.082, 6.847], [1.517, 2.382, 3.627], [8.957, 3.035, 9.572], [6.407, 2.477, 2.878], [1.069, 9.293, 6.134], [10.87, 2.103, 3.319], [8.32, 10.892, 5.183], [1.813, 8.31, 1.64], [0.375, 7.112, 8.087], [5.373, 9.457, 3.416], [7.998, 11.284, 7.485], [3.391, 6.811, 10.264], [8.745, 0.6, 3.395], [3.838, 11.384, 7.243], [0.985, 6.081, 1.79], [6.79, 9.808, 8.851], [9.408, 8.199, 5.633], [5.629, 8.338, 7.155], [5.602, 2.676, 0.04], [11.573, 7.283, 5.851], [11.16, 2.85, 1.088], [9.939, 1.664, 11.275], [6.808, 5.735, 9.488], [5.457, 2.041, 8.556], [4.545, 9.465, 0.743], [4.17, 0.185, 11.159], [11.314, 11.795, 10.397]]}}, "run_times": ["melt and quenches on learned NEPs in LAMMPS, and an anneal on PET-MAD-S 1.6, 6 runs (108 to 109 atoms): 5,968 to 6,188 s each on 4 vCPUs (AMD EPYC).", "r²SCAN+rVV10 relaxation in VASP, 6 runs (108 to 109 atoms): 316 to 1,201 s each on 16 vCPUs (AMD EPYC, Intel Xeon).", "r²SCAN response to a field in VASP, with no result, 3 runs: 60 to 137 s each on 16 vCPUs (AMD EPYC, Intel Xeon).", "r²SCAN+rVV10 elastic constants in VASP, 6 runs (108 to 109 atoms): 808 to 2,076 s each on 16 vCPUs (AMD EPYC, Intel Xeon).", "HSE06 levels in VASP, 4 runs (108 to 109 atoms): 119 to 816 s each on 16 vCPUs (AMD EPYC, Intel Xeon).", "r²SCAN optical spectrum in VASP, 4 runs (108 to 109 atoms): 570 to 617 s each on 16 vCPUs (AMD EPYC, Intel Xeon).", "r²SCAN response to a field in VASP (109 atoms): 3,581 s on 16 vCPUs (AMD EPYC).", "r²SCAN+rVV10 force constants in VASP (109 atoms): 905 s on 16 vCPUs (AMD EPYC)."]}